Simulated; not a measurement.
{"formula": "KH2SI", "space_group": "Pmma", "property": "spin–orbit splittings at the band edges", "method": {"name": "r²SCAN with spin–orbit coupling", "program": "dft", "known_error": "In our tests on 11 semiconductors with no atom heavier than tellurium, r²SCAN's split-off energies were typically 5% under the measured ones (in Carrier and Wei, arXiv:cond-mat/0403409), while its gaps are usually too narrow, and its spin splittings have had only one test against measurement (Sakano et al., arXiv:1205.3005)."}, "notes": ["The bands, and so the gap, were made self-consistent with spin–orbit coupling, with no atom moved.", "The crystal has an inversion, which with time reversal keeps every level twofold, so no band's spins are split.", "The remaining notes are on the crystal's structure and ground state.", "The gap in r²SCAN+rVV10 is typically 20 to 30% too narrow, by our tests.", "With spin–orbit coupling a gap in r²SCAN+rVV10 is usually too narrow, so it needn't be nearer the real one than the gap without."], "structure": {"cell": {"a": 9.267, "b": 4.915, "c": 6.459}, "sites": [["K", "2a", 0, 0, 0], ["H", "4k", 0.25, 0.1989, 0.5043], ["S", "2e", 0.25, 0, 0.3591], ["I", "2f", 0.25, 0.5, 0.8665]], "relaxed_in": "r²SCAN+rVV10", "starting_structure": "a calculated one, made by putting other elements into a structure from the Materials Project or the Crystallography Open Database and relaxing it with the learned potential PET-OMat"}, "values": {"r²SCAN_gap_without_the_coupling_eV": 4.52, "r²SCAN_gap_with_the_coupling_eV": 4.28, "valence_top_at": "Γ", "conduction_bottom_at": "Γ", "valence_spin_splitting_meV": 0, "valence_spin_splitting_coefficient_α_eV_Å": 0, "conduction_spin_splitting_meV": 0, "conduction_spin_splitting_coefficient_α_eV_Å": 0}, "ground_state": {"method": "r²SCAN+rVV10", "program": "dft", "energy_above_hull_meV_per_atom": 37, "magnetic_order": "none"}, "notes_on_the_results": {"notes": ["Without the coupling, neither edge is a threefold level that lies clear of the other bands, so no split-off energy is given."]}, "run_times": {"this_property": ["r²SCAN single point, 2 runs (10 atoms): 8 s (36 k-points) and 16 s (120 k-points) on 4 vCPUs (Intel Xeon).", "r²SCAN single point with band energies, 2 runs (10 atoms, 36 k-points): 8 s (bands at 15 k-points) and 19 s (bands at 72 k-points) on 4 vCPUs (Intel Xeon).", "r²SCAN+SOC single point with band energies (10 atoms, 36 k-points, with a search for the band edges over many further k-points): 12 s on 16 vCPUs (Intel Xeon).", "Together these used 6.6 vCPU-minutes."]}}